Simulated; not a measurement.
{"formula": "Ca5Ag3", "space_group": "I4/mcm", "property": "surface energy and work function", "of": {"face": "(0 0 1)", "terminations": ["Ag, with 2 Ca at 1.57 Å beneath it as cut", "2 Ca, with CaAg2 at 2.17 Å beneath it as cut"]}, "method": {"name": "r²SCAN on a slab", "program": "dft", "known_error": "In our r²SCAN tests, work functions were 0.2 eV too low on average and up to 0.7 (37 faces of 16 crystals), and five elements' mean surface energies within 21% of measurement; compounds' are untested."}, "notes": ["The surface stress is rough: in our test on one face of a metal, it went from 0.8 to 1.9 N/m with the mesh and the thickness.", "The cut breaks 15.8 Ca–Ag (3.35 to 3.74 Å) and 6.3 Ca–Ca (3.63 Å) bonds per nm², for the two new faces together.", "The slab's two sides differ, so its energy and stress are their means, and any pair of numbers is in the order of the terminations.", "The slab is bare and stoichiometric. A learned potential (PET-OMat) chose its cut and starting positions, from which r²SCAN relaxed it, with its middle held. A reconstruction may have been missed, and no other thickness was tried."], "values": {"mean_surface_energy_J_per_m2": 0.56, "work_function_eV": [3.27, 2.88], "mean_tensile_surface_stress_averaged_over_directions_N_per_m": -0.3, "outer_atoms_move_out_from_slab_middle_A": [{"Ag": -0.68}, {"Ca": -0.02}]}, "structure": {"cell": {"a": 7.951, "c": 14.966}, "sites": [["Ca", "4c", 0, 0, 0], ["Ca", "16l", 0.1692, 0.6692, 0.1451], ["Ag", "4a", 0, 0, 0.25], ["Ag", "8h", 0.3752, 0.8752, 0]], "relaxed_in": "r²SCAN", "starting_structure": "a measured one from the Crystallography Open Database", "slab": {"atoms": 32, "thickness_A": 15.0, "surface_cell": {"a": 7.95, "b": 7.95, "gamma": 90.0}}}, "ground_state": {"method": "r²SCAN", "program": "dft", "energy_above_hull_meV_per_atom": 0, "magnetic_order": "none"}, "notes_on_the_results": {"notes": ["Another cut of this face gives 0.56 J/m²."]}, "run_times": {"this_property": ["The learned potential PET-OMat, first guess at the structure, which DFT may not use (16 atoms): 10 s on 4 vCPUs (AMD EPYC).", "The learned potential PET-OMat, screening and relaxations of candidate slabs, 3 runs (at most 112 atoms): from 57 s (1 face) to 4.2 min (13 faces) on 16 vCPUs (AMD EPYC), summing to 6.1 min.", "r²SCAN relaxation in a fixed cell, 7 runs (cell with vacuum): from 41 s (32 atoms, 25 k-points, 4 steps) to 4.8 min (64 atoms, 12 k-points, 5 steps) on 16 vCPUs (Intel Xeon), summing to 13 min.", "r²SCAN single point, 11 runs: from 28 s (32 atoms, 36 k-points, cell with vacuum) to 3.0 min (32 atoms, 42 k-points, cell with vacuum) on 16 vCPUs, summing to 13 min.", "Together these used 8.6 vCPU-hours.", "These runs were for 7 cuts of its faces together."]}}